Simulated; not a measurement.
{"formula": "Y3Sc", "space_group": "P6_3/mmc", "property": "magnetic ground state among collinear orders", "method": {"name": "r²SCAN", "program": "dft", "known_error": "On metals with no moment on V to Ni or in an f shell in our tests, it told rightly whether a magnet has a net moment or is an antiferromagnet in 4 of 7, gave moments to 7 of 18 that have no magnetic order, and made weak magnets' moments several times too large. Its competing phases and elements may have used any of our builds. Put on one zero, their energies agreed within 0.13 meV per atom in nine of ten, but about one magnetic run in fifty ended in another state."}, "notes": ["The moments are spins alone, and a site's is that within a sphere whose radius is about 0.4 of its atom's shortest bond.", "r²SCAN can give a metal moments that are too large, or that the real one lacks, and can choose the wrong order."], "caution": "Some of these results are doubtful; see the notes after them.", "values": {"magnetic_order": "ferromagnetic", "kind_of_order_is_decided_in_this_method": true, "net_moment_μB_per_formula_unit": 2.76, "magnetisation_T": 0.26, "site_moments_μB": {"Y": 0.37, "Sc": 0.56}, "spin_polarisation_at_fermi_level_percent": -4, "list_of_orders": [{"order": "parallel spins", "energy_meV_per_magnetic_atom": 0}, {"order": "spins opposed in half of the Sc–Y pairs at 3.50 Å, half of the Y–Y pairs at 3.55 Å and none of the Sc–Y pairs at 3.56 Å", "energy_meV_per_magnetic_atom": 8.2}, {"order": "spins opposed in none of the Sc–Y pairs at 3.50 Å, 1/3 of the Y–Y pairs at 3.55 Å and 1/3 of the Sc–Y pairs at 3.56 Å (0.2 μB on Y)", "energy_meV_per_magnetic_atom": 16.0}]}, "structure": {"cell": {"a": 7.116, "c": 5.734}, "sites": [["Y", "6h", 0.8302, 0.6604, 0.25], ["Sc", "2c", "1/3", "2/3", 0.25]], "relaxed_in": "r²SCAN", "starting_structure": "a calculated one from the Alexandria database"}, "ground_state": {"method": "r²SCAN", "program": "dft", "energy_above_hull_meV_per_atom": 23}, "notes_on_the_results": {"notes": ["By their coarse meshes of k-points, the list's energies can be several meV off.", "The polarisation is averaged over about 0.1 eV, and is negative since it favours the minority spin.", "This is the lowest state found from 13 collinear starts. The list's distances and energies, per Y or Sc atom, are from rougher runs with fewer k-points, on the structure relaxed from parallel spins. With the two compared states relaxed and with the full k-points, the best other state lies 7.5 meV per Y or Sc atom higher. The list leaves out further states, from +16.0 up."]}}